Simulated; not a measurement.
{"material": "amorphous SiO₂/largely crystalline HfO₂ with an oxide layer of 50% La and 50% Ra", "family": "dipole layers between amorphous silica and largely crystalline hafnia", "design": {"dopant": "La", "codopant": "Ra", "share": 50}, "added_cations_1e14_per_cm2": {"La": 3.63, "Ra": 3.63}, "method": "Learned potentials made this structure. NEP89 quenched the two films, and PET-MAD relaxed them, and then, with every mass set to 25 u, melted the middle of the stack at 5000 K, held it at 3200 K for 4.5 ps, cooled it to 1400 K in 9 ps and then to 100 K, and relaxed it. r²SCAN at 500 eV (PAW, Γ point, dipole correction) then relaxed it for up to 12 steps, towards 0.12 eV/Å. Atoms tagged 0 stayed where the potentials put them, and those tagged 2 moved as one body. The undoped stacks' and crystalline oxides' values were calculated beforehand in the DFT code, with the same PAW files. A threshold shift is the vacuum step of a blank, which is the same stack with a layer of HfO₂, less this stack's.", "check_against_measurements": "This method missed its check: for six elements, differences between mean shifts were 0.32 V off, where 0.25 was allowed and predicting no change gives 0.44. That supports a large change's direction, and not its size. The other quantities are unchecked. No measured shift was compared for Ra.", "limits": "There is no silicon channel, gate metal or fixed charge, and the layer was put at the interface by hand. The potentials have no explicit long-range electrostatics. PET-MAD's energies favour large dipoles more than r²SCAN's do, so it probably exaggerates differences between layers. The slab's free faces can set its gap. The melt's height is fixed by an assumed volume for each oxide, which the added thickness mostly repeats.", "note": "This is one small glass. Its step scatters from glass to glass by 0.6 to 1.2 V, depending on the layer, so only the mean of many is a prediction. A state's shares are as the DFT code divides it among the atoms, and another division would give other shares.", "zero_of_the_shifts": "The blank only adds HfO₂ to HfO₂, which should shift nothing, yet its vacuum step lies 0.26 ± 0.05 V from that of the stack with no layer, for an unknown cause. So the zero of these shifts is unsure by about that much, and those from the blank were mostly more negative than the measured ones.", "threshold_shift_of_all_cells_V": {"mean": -1.103, "standard_error": 0.084, "cells": 127, "mean_from_the_stack_with_no_layer": -0.842}, "r2SCAN": {"vacuum_step_hafnia_less_silica_eV": -0.196, "slab_gap_eV": 4.11, "highest_filled_state_shares": {"O": 0.94, "Si": 0.0, "Hf": 0.05, "La": 0.0, "Ra": 0.0}, "lowest_empty_state_shares": {"O": 0.64, "Si": 0.1, "Hf": 0.07, "La": 0.13, "Ra": 0.06}, "threshold_shift_V": -1.581, "largest_force_left_eV_per_angstrom": 0.083, "dopants": {"La": {"effective_coordination_number": 4.38, "oxygen_bond_angstrom": 2.34, "share_of_its_oxygens_on_Si": 0.75, "share_of_its_oxygens_on_Hf": 0.38}, "Ra": {"effective_coordination_number": 6.55, "oxygen_bond_angstrom": 2.888, "share_of_its_oxygens_on_Si": 0.32, "share_of_its_oxygens_on_Hf": 0.84}}, "Si_O_Si_bridges": 40, "oxygens_on_one_Si": 16, "O_O_bonds": 0}, "structure_from_the_learned_potentials": {"cell_angstrom": [10.5, 10.5, 30.0], "elements": "O O Si O Si Si Si O O O O Si O O O O O O O Si O Si O Si O Si Si O O Si O Si O O O O O Si O O Si O Si Si O O Si O O O O Si Si O O O Si O Si O O O O O O O O Si O Si Si O O O O O Hf O O Hf Hf Hf O O Hf O O O O O Hf O O Hf Hf Hf Hf O O O O O Hf O Hf O O O Hf O O O O O O O Hf Hf Hf Hf Hf O Hf Hf O O O O O O Hf O O Hf O O O Hf O O Hf O O O La La O O O Ra O La O O O O Ra Ra O O La Ra", "tags": "101011100100100101101010100100100100001110111010000001001110011101100010112121111111211222211212121111211221211222221111112121111111211112211111111111111111111111", "positions_angstrom": [[3.408, 1.519, 9.985], [4.858, 1.587, 7.533], [4.999, 6.785, 9.439], [4.294, 5.002, 6.612], [10.454, 0.743, 10.621], [2.338, 2.33, 10.949], [8.427, 10.009, 17.255], [9.667, 4.363, 6.016], [8.791, 8.791, 8.159], [0.824, 2.138, 10.35], [9.619, 6.216, 7.679], [8.195, 3.984, 6.637], [4.017, 6.049, 10.487], [8.882, 0.385, 5.065], [7.023, 5.058, 6.281], [7.514, 1.071, 13.775], [2.601, 3.229, 5.8], [2.339, 1.819, 12.464], [8.586, 3.238, 11.027], [2.325, 1.642, 5.901], [10.239, 7.343, 9.982], [7.65, 1.052, 5.911], [6.051, 7.406, 12.939], [9.894, 7.629, 8.416], [7.959, 3.933, 13.899], [5.708, 5.776, 6.868], [1.197, 8.036, 6.14], [2.207, 6.255, 12.233], [0.794, 8.129, 7.737], [0.125, 5.529, 6.586], [5.844, 7.864, 10.311], [8.999, 10.402, 8.165], [2.305, 1.253, 7.504], [4.403, 4.681, 12.835], [0.942, 1.291, 5.158], [7.701, 0.554, 7.463], [5.988, 5.991, 8.456], [3.509, 1.893, 8.411], [5.653, 9.625, 14.281], [10.115, 5.719, 12.012], [3.364, 5.16, 11.73], [0.524, 9.231, 5.287], [6.704, 8.174, 11.664], [6.045, 8.024, 14.454], [3.319, 9.247, 12.359], [8.339, 3.732, 8.234], [0.788, 6.205, 13.138], [3.242, 3.494, 8.42], [4.696, 9.592, 6.977], [5.389, 7.23, 6.207], [7.774, 2.646, 5.858], [4.857, 0.524, 6.276], [4.173, 8.086, 6.884], [8.256, 5.609, 10.069], [3.883, 7.493, 8.378], [3.593, 0.827, 5.292], [7.862, 4.011, 9.792], [7.418, 7.862, 15.301], [9.188, 6.53, 10.961], [1.544, 5.079, 7.246], [6.196, 0.616, 5.377], [0.936, 9.991, 10.449], [2.56, 3.937, 11.04], [8.26, 7.69, 11.611], [0.556, 6.672, 5.519], [9.195, 0.544, 9.614], [0.354, 7.649, 13.626], [10.387, 0.167, 5.645], [2.803, 8.039, 6.024], [2.924, 4.26, 7.015], [6.281, 0.206, 13.218], [10.269, 0.291, 7.255], [5.966, 4.111, 18.78], [7.335, 10.073, 20.451], [6.097, 4.529, 23.111], [9.548, 9.887, 16.119], [1.822, 6.275, 24.088], [5.045, 6.318, 21.538], [3.652, 0.774, 15.434], [8.482, 7.705, 19.876], [8.086, 4.381, 18.966], [5.139, 0.94, 16.72], [1.333, 10.467, 14.328], [8.386, 7.961, 22.028], [9.507, 1.027, 23.866], [9.352, 6.046, 19.053], [4.553, 9.445, 17.755], [6.096, 1.028, 23.119], [8.293, 2.776, 24.213], [3.152, 8.027, 24.05], [6.985, 6.281, 22.493], [3.775, 2.442, 17.599], [6.857, 10.119, 16.776], [1.822, 9.772, 24.092], [3.983, 7.978, 22.206], [6.986, 2.778, 22.494], [4.604, 2.705, 19.38], [8.291, 6.271, 24.209], [7.278, 5.99, 20.438], [10.351, 8.365, 20.257], [2.727, 2.807, 22.257], [4.991, 7.386, 15.496], [9.509, 4.527, 23.853], [7.466, 2.826, 20.472], [8.033, 2.749, 15.44], [3.148, 1.025, 24.039], [0.071, 2.769, 23.15], [3.155, 8.15, 20.185], [6.986, 9.779, 22.497], [8.484, 4.561, 22.19], [2.662, 6.247, 22.247], [8.291, 9.773, 24.219], [0.07, 6.274, 23.152], [0.07, 9.773, 23.161], [6.095, 8.029, 23.12], [0.782, 4.522, 24.926], [4.09, 4.512, 22.27], [4.064, 1.085, 22.253], [8.958, 1.463, 20.093], [3.096, 0.302, 13.552], [5.405, 5.954, 19.454], [5.025, 9.729, 21.661], [9.508, 8.027, 23.862], [5.409, 10.012, 19.629], [3.15, 4.529, 24.038], [6.105, 8.06, 19.403], [4.407, 6.702, 17.884], [2.535, 9.772, 22.179], [5.871, 1.228, 18.675], [8.433, 3.908, 17.008], [6.214, 7.91, 17.218], [9.713, 3.225, 19.374], [0.782, 1.027, 24.935], [1.276, 9.688, 20.411], [9.832, 2.095, 14.912], [6.953, 6.189, 17.798], [1.584, 6.734, 17.696], [1.821, 2.774, 24.086], [0.781, 8.021, 24.933], [8.509, 1.075, 22.135], [2.878, 8.072, 18.2], [5.084, 2.771, 21.563], [0.339, 0.866, 20.449], [3.795, 4.564, 20.092], [9.738, 9.856, 13.84], [6.319, 3.218, 12.3], [0.852, 4.981, 14.161], [8.336, 8.535, 17.991], [6.055, 2.425, 15.807], [1.022, 5.117, 20.136], [6.301, 3.785, 10.118], [10.122, 3.158, 12.857], [8.836, 0.737, 18.21], [1.716, 9.706, 18.461], [6.803, 9.759, 11.961], [5.07, 1.178, 12.787], [1.162, 1.246, 16.779], [4.254, 4.712, 15.788], [9.902, 0.895, 12.113], [3.806, 0.894, 20.191], [2.325, 8.369, 10.723], [9.788, 6.433, 16.311]]}, "structure_after_r2SCAN": {"cell_angstrom": [10.5, 10.5, 30.0], "elements": "O O Si O Si Si Si O O O O Si O O O O O O O Si O Si O Si O Si Si O O Si O Si O O O O O Si O O Si O Si Si O O Si O O O O Si Si O O O Si O Si O O O O O O O O Si O Si Si O O O O O Hf O O Hf Hf Hf O O Hf O O O O O Hf O O Hf Hf Hf Hf O O O O O Hf O Hf O O O Hf O O O O O O O Hf Hf Hf Hf Hf O Hf Hf O O O O O O Hf O O Hf O O O Hf O O Hf O O O La La O O O Ra O La O O O O Ra Ra O O La Ra", "tags": "101011100100100101101010100100100100001110111010000001001110011101100010112121111111211222211212121111211221211222221111112121111111211112211111111111111111111111", "positions_angstrom": [[3.394, 1.494, 9.974], [4.858, 1.587, 7.533], [4.981, 6.761, 9.438], [4.294, 5.002, 6.612], [10.425, 0.684, 10.616], [2.3, 2.28, 10.947], [8.247, 9.706, 17.19], [9.667, 4.363, 6.016], [8.791, 8.791, 8.159], [0.798, 2.07, 10.342], [9.619, 6.216, 7.679], [8.195, 3.984, 6.637], [3.987, 6.015, 10.467], [8.882, 0.385, 5.065], [7.023, 5.058, 6.281], [7.426, 0.818, 13.865], [2.601, 3.229, 5.8], [2.304, 1.779, 12.462], [8.513, 3.174, 11.014], [2.325, 1.642, 5.901], [10.191, 7.307, 9.98], [7.65, 1.052, 5.911], [5.943, 7.24, 12.856], [9.894, 7.629, 8.416], [7.818, 3.696, 13.89], [5.708, 5.776, 6.868], [1.197, 8.036, 6.14], [2.19, 6.127, 12.236], [0.794, 8.129, 7.737], [0.125, 5.529, 6.586], [5.856, 7.827, 10.276], [8.999, 10.402, 8.165], [2.305, 1.253, 7.504], [4.407, 4.545, 12.758], [0.942, 1.291, 5.158], [7.701, 0.554, 7.463], [5.988, 5.991, 8.456], [3.509, 1.893, 8.411], [5.5, 9.408, 14.242], [10.104, 5.582, 11.925], [3.356, 5.075, 11.698], [0.524, 9.231, 5.287], [6.67, 8.062, 11.665], [5.87, 7.799, 14.395], [3.267, 9.14, 12.304], [8.339, 3.732, 8.234], [0.736, 6.085, 13.085], [3.242, 3.494, 8.42], [4.696, 9.592, 6.977], [5.389, 7.23, 6.207], [7.774, 2.646, 5.858], [4.857, 0.524, 6.276], [4.173, 8.086, 6.884], [8.197, 5.561, 10.055], [3.883, 7.493, 8.378], [3.593, 0.827, 5.292], [7.815, 3.964, 9.786], [7.228, 7.602, 15.243], [9.156, 6.45, 10.948], [1.544, 5.079, 7.246], [6.196, 0.616, 5.377], [0.885, 9.924, 10.397], [2.532, 3.883, 10.977], [8.232, 7.585, 11.65], [0.556, 6.672, 5.519], [9.159, 0.546, 9.605], [0.305, 7.559, 13.461], [10.387, 0.167, 5.645], [2.803, 8.039, 6.024], [2.924, 4.26, 7.015], [6.175, 0.023, 13.256], [10.269, 0.291, 7.255], [5.772, 3.835, 18.686], [7.128, 9.777, 20.403], [5.868, 4.21, 23.048], [9.375, 9.553, 16.06], [1.593, 5.957, 24.025], [4.822, 6.006, 21.485], [3.477, 0.508, 15.401], [8.262, 7.378, 19.806], [7.899, 4.085, 18.901], [4.948, 0.687, 16.69], [1.197, 10.308, 14.199], [8.15, 7.644, 21.966], [9.278, 0.708, 23.802], [9.114, 5.743, 18.974], [4.37, 9.163, 17.707], [5.866, 0.71, 23.055], [8.064, 2.458, 24.149], [2.922, 7.708, 23.986], [6.756, 5.963, 22.43], [3.614, 2.146, 17.574], [6.678, 9.837, 16.731], [1.593, 9.454, 24.028], [3.759, 7.662, 22.148], [6.756, 2.459, 22.43], [4.454, 2.415, 19.346], [8.062, 5.952, 24.145], [7.05, 5.681, 20.377], [10.153, 7.976, 20.239], [2.486, 2.493, 22.195], [4.793, 7.152, 15.395], [9.28, 4.208, 23.79], [7.195, 2.5, 20.416], [7.884, 2.475, 15.406], [2.918, 0.706, 23.976], [-0.159, 2.45, 23.086], [2.931, 7.8, 20.133], [6.756, 9.46, 22.433], [8.266, 4.25, 22.123], [2.439, 5.928, 22.199], [8.061, 9.454, 24.155], [-0.16, 5.956, 23.089], [-0.16, 9.454, 23.098], [5.865, 7.71, 23.056], [0.553, 4.203, 24.862], [3.855, 4.197, 22.205], [3.837, 0.77, 22.195], [8.731, 1.153, 20.025], [2.967, 0.171, 13.518], [5.194, 5.663, 19.388], [4.805, 9.407, 21.598], [9.278, 7.708, 23.798], [5.211, 9.714, 19.566], [2.92, 4.21, 23.974], [5.928, 7.76, 19.345], [4.227, 6.435, 17.819], [2.308, 9.45, 22.119], [5.705, 0.93, 18.645], [8.253, 3.65, 16.958], [6.012, 7.629, 17.143], [9.486, 2.913, 19.362], [0.552, 0.708, 24.872], [1.044, 9.331, 20.36], [9.714, 1.895, 14.889], [6.73, 5.91, 17.707], [1.406, 6.415, 17.688], [1.592, 2.455, 24.023], [0.552, 7.703, 24.87], [8.282, 0.767, 22.077], [2.67, 7.766, 18.147], [4.845, 2.46, 21.53], [0.069, 0.475, 20.414], [3.606, 4.257, 20.025], [9.614, 9.698, 13.782], [6.234, 3.053, 12.229], [0.733, 4.885, 14.13], [8.155, 8.247, 17.951], [5.903, 2.145, 15.779], [0.815, 4.966, 20.122], [6.246, 3.728, 10.049], [10.032, 3.041, 12.905], [8.668, 0.447, 18.128], [1.5, 9.382, 18.432], [6.764, 9.634, 11.99], [5.007, 1.028, 12.793], [0.95, 0.934, 16.816], [4.256, 4.441, 15.878], [9.846, 0.808, 12.094], [3.622, 0.596, 20.136], [2.224, 8.241, 10.746], [9.565, 6.272, 16.281]]}, "run_times": ["melt and quench of 2 cells with the learned potential PET-MAD, 64 runs (162 atoms): 2,928 to 5,736 s each on 4 vCPUs (AMD EPYC, Intel Xeon).", "r²SCAN relaxation, 128 runs (162 atoms): 255 to 2,929 s each on 16 vCPUs (AMD EPYC, Intel Xeon).", "HSE06 single point, 4 runs (162 atoms): 498 to 577 s each on 16 vCPUs (AMD EPYC)."]}